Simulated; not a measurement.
{"formula": "Rb2TiIBr5", "space_group": "I4mm", "property": "effective masses", "method": {"name": "r²SCAN+rVV10 without spin–orbit coupling or phonons, as the bare bands' conductivity masses, averaged over each edge's carriers at 300 K", "program": "The DFT code and BoltzTraP2 26.3.1", "known_error": "In our tests against HSE06 with spin–orbit coupling, r²SCAN's mean masses were 8% off for the electrons of 12 semiconductors and 13% off for the holes of nine, which were mostly too light."}, "notes": ["A carrier's mass is the harmonic mean over directions.", "The distance to the next band is the least at one k-point, among the states within 0.1 eV of the edge.", "Spin–orbit coupling on its heavy atoms can change the masses markedly.", "Spin–orbit coupling splits a degenerate valence top, and can make the holes' density-of-states mass lighter.", "Coordinates of k are in the reciprocal axes of the conventional cell.", "The remaining notes are on the crystal's structure and ground state.", "The gap of a halide in r²SCAN+rVV10 is typically 25 to 35% too narrow, by our tests.", "With spin–orbit coupling a gap in r²SCAN+rVV10 is usually too narrow, so it needn't be nearer the real one than the gap without."], "structure": {"cell": {"a": 7.431, "c": 10.72}, "sites": [["Rb", "4b", 0, 0.5, 0], ["Ti", "2a", 0, 0, 0.2444], ["I", "2a", 0, 0, 0.5048], ["Br", "2a", 0, 0, 0.0104], ["Br", "8c", 0.2382, 0.2382, 0.2516]], "relaxed_in": "r²SCAN+rVV10", "starting_structure": "a calculated one from the Alexandria database"}, "values": {"electron_mass_mₑ": 2.7, "electron_masses_by_direction_mₑ": {"in the ab plane": 3.3, "along c": 1.9}, "electron_density_of_states_mass_mₑ": 7.0, "effective_density_of_conduction_states_at_300_K_per_cm3": 4.6e+20, "conduction_bottom_at": "zone-boundary point k = (0.5, 0.5, 0)", "distance_to_the_next_conduction_band_eV": 0.0, "hole_mass_mₑ": 1.1, "hole_masses_by_direction_mₑ": {"in the ab plane": 1.7, "along c": 0.64}, "hole_density_of_states_mass_mₑ": 2.4, "effective_density_of_valence_states_at_300_K_per_cm3": 9.4e+19, "valence_top_at": "Γ", "distance_to_the_next_valence_band_eV": 0.0}, "ground_state": {"method": "r²SCAN+rVV10", "program": "dft", "energy_above_hull_meV_per_atom": 6, "magnetic_order": "none"}, "notes_on_the_results": {"notes": ["Two bands meet at the valence top, to within 5 meV."]}, "run_times": {"this_property": ["r²SCAN+rVV10 single point with band energies (9 atoms, 3×3×3 k-mesh, bands at 27 k-points): 12 s on 4 vCPUs (AMD EPYC).", "r²SCAN+rVV10 single point with band energies, 4 runs (9 atoms, 3×3×3 k-mesh): from 9 s (bands at 154 k-points) to 24 s (bands at 320 k-points) on 16 vCPUs, summing to 57 s.", "BoltzTraP2, band interpolation and Boltzmann transport (9 atoms, 7 bands, 406 irreducible k-points): 6 s on 4 vCPUs (Intel Xeon).", "Together these used 16 vCPU-minutes."]}}